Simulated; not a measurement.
{"formula": "CuInSe2", "space_group": "I-42d", "property": "core-level binding energy in X-ray photoemission", "of": {"line": "Cu 2p3/2"}, "method": {"name": "HSE06 without the valence electrons' spin–orbit coupling, with a core electron taken out of one atom in a supercell of 64 atoms, and the valence electrons relaxed (ΔSCF)", "program": "dft", "known_error": "In our tests without moments, this calculation in HSE06 put 15 measured lines of elements past Ti too low by 0.4 to 2.8 eV, so only differences between one element's crystals should be set against measurements."}, "notes": ["Counted from the valence band's top, an energy tells as much of that top as of the atom's charge, and a spectrum that is counted from the Fermi level would lie higher.", "The energies are the calculation's own, with no measured line to set their scale. In the supercell, the DFT code's search for a lower state of the electrons was off. Satellites, vibrations and surfaces are left out.", "The remaining notes are on the crystal's structure and ground state.", "r²SCAN puts Cu's and Ag's filled d levels too high, so such a compound's gap is typically 0.6 to 1.1 eV too narrow, and can close."], "caution": "Some of these results are doubtful; see the notes after them.", "values": {"binding_energy_from_the_valence_band_top_eV": null, "counted_from": "the valence band's top"}, "structure": {"cell": {"a": 5.803, "c": 11.67}, "sites": [["Cu", "4a", 0, 0, 0], ["In", "4b", 0, 0, 0.5], ["Se", "8d", 0.2205, 0.25, 0.125]], "relaxed_in": "r²SCAN", "starting_structure": "a measured one from the Crystallography Open Database"}, "ground_state": {"method": "r²SCAN", "program": "dft", "energy_above_hull_meV_per_atom": 0, "magnetic_order": "none"}, "notes_on_the_results": {"notes": ["The hole leaves the supercell charged, and the permittivity with which that is corrected for couldn't be calculated. So the energies are too low, by up to about 1.5 eV in a supercell of the usual size, and aren't counted as this crystal's values. The range over the sites needs no such correction.", "These are the figures that aren't counted. Cu 929.42 eV.", "In HSE06 it has a gap of 0.8 eV on this calculation's k-points, where its ground state's own bands leave none. The zero is that of those few points."]}, "run_times": {"this_property": ["HSE06 single point (8 atoms, 128 k-points): 37 s on 16 vCPUs (AMD EPYC).", "HSE06 ΔSCF core-level binding energy from a ground state and a spin-polarised core-hole run (64 atoms, 9 k-points): 59 min on 32 vCPUs (Intel Xeon).", "r²SCAN single point, 2 runs (8 atoms): 7 s (72 k-points) and 11 s (128 k-points) on 4 vCPUs (AMD EPYC).", "r²SCAN ΔSCF core-level binding energy from a ground state and a spin-polarised core-hole run (64 atoms, 16 k-points): 4.8 min on 16 vCPUs (AMD EPYC).", "Together these used 33 vCPU-hours."]}}